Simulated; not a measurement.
{"fragment": "Ta((CH3)3CN)(NH2)", "formula": "TaC4H11N2", "face": "ε-TaN(10-11)", "about": "Part of a network of reactions for the thermal atomic layer deposition of TaN on itself. The slab was cut from the crystal at rev-vdW-DF2's lattice (a = 5.210, c = 2.913 Å), and is 9.2 Å thick, with its lowest 58% of atoms held and N outermost. In rev-vdW-DF2 it had the lowest surface energy of 12 endings with the film's own formula, of 4 low-index faces that aren't polar, each in its smallest cell. In rev-vdW-DF2's tests of this slab with Cl, CO and an adatom, a finer k-mesh than the energies' moved an energy of adsorption by up to 0.02 eV (0.7%), a wider cell (where the site was the same) by 0.006 eV (0.3%), and more held layers by 0.03 eV (1.1%), where the percentages are of those energies' mean size. Vibrations are taken on a rigid slab, so by the reduced mass the stretch of a bond to one of its N, other than H's, can be a quarter or more too low. The film is taken to be this form of the crystal, though it may grow in another, or be amorphous.", "method": "Plane-wave PAW DFT. rev-vdW-DF2 made the structures and vibrations, from starts that learned potentials proposed, and r²SCAN+rVV10, optB88-vdW and RPBE are single points on those structures. optB88-vdW is close kin to rev-vdW-DF2, so their agreement shows little, and RPBE has no dispersion, so it binds large fragments too weakly. A star marks what is adsorbed. Each fragment is alone in its cell on a clean face, where a film that grows is crowded and rough. Energies are electronic, with no zero-point energy unless they say so. The slab is Ta48N48, with its lowest 56 atoms held, in a cell of 1.12 nm² by 27.5 Å, with a dipole correction. Its k-mesh is 2×2 shifted for structures and 3×3 shifted for energies, which are extrapolated from a Gaussian smearing of 0.2 eV. Each energy had a search for lower electronic states. rev-vdW-DF2's also tested for a magnet, and the other methods have spin only where it found one. Free molecules and solids were relaxed in rev-vdW-DF2 too, in cells and meshes of their own, and each method has one cutoff for them and the slab. Atoms count as bonded within 1.22 times the sum of their covalent radii plus 0.1 Å, and hollows of different stacking aren't told apart. Wavenumbers are with the slab held still, so by the reduced mass the stretch of a bond to one of its atoms is too low, by up to about half where that atom is much the lighter.", "search": "The learned potential PET-MAD relaxed 112 starts, which were made by docking it at random sites. It then tried 96 changes to the lowest. Another learned potential relaxed 144 more starts. DFT relaxed 5 of the proposed structures.", "known_errors": ["Against 9 binding energies of H, O and small molecules on Ru, Rh and Ir, derived from measurements, the mean absolute error was 0.33 eV (29% of the mean size) in rev-vdW-DF2, 0.49 (43%) in r²SCAN+rVV10, 0.33 (29%) in optB88-vdW and 0.29 (25%) in RPBE. In rev-vdW-DF2, all of them were too strong. RPBE's error is mostly that of NH₃ and two alkanes, which it binds too weakly or not at all. In rev-vdW-DF2, 7 differences between them of over 0.2 eV (0.61 on average) were 25% off, and 100% had the right sign. So rev-vdW-DF2 missed our pass mark (0.2 eV and 25%, with differences under 50% off and 85% right in sign). Trends between faces are barely tested. No measured case had a halogen, a precursor or a large ligand, or was on Mo or a compound.", "In all 26 whole reactions that were checked against tabulated enthalpies (of metal halides, carbonyls and RuO₄), all four methods put the way from the gaseous precursor to the film too far uphill, by a mean 1.6 to 1.9 eV a molecule (47% to 57% of the mean size). Their spread doesn't show this error, and how it's shared among the steps is unknown.", "A random 75 early fragments were searched again, about three times as hard and from another seed. In rev-vdW-DF2 that found a state over 0.1 eV lower (3% of a mean formation energy) in 6 of them, by at most 0.8 eV. The larger ones among them had had about 50 to 65 starts on PET-MAD, where later ones have 112."], "first_starts_that_became_something_else_on_PET-MAD": {"Ta((CH3)3CN)* + NH2*": 1}, "formation_energy_eV": {"reaction": "Ta(solid) + 4 CH4(g) + 2 NH3(g) → Ta((CH3)3CN)(NH2)* + 5.5 H2(g)", "rev-vdW-DF2": -0.21, "r²SCAN+rVV10": -0.09, "optB88-vdW": -0.53, "RPBE": 1.94, "range": "2.47 eV, 357% of their mean size (0.44 eV without RPBE)", "signs": "differ, but only by RPBE's"}, "in_rev-vdW-DF2": {"bonded": "Ta to 1 N and 4 Ta; N to 1 Ta (×2)", "bonds_to_the_slab_Å": {"Ta1–N(s)": [2.21], "Ta1–Ta(s)": [2.77, 2.94, 2.97, 3.14], "N15–Ta(s)": [2.02], "N16–Ta(s)": [2.2]}, "own_bonds_Å": {"C2–C6": 1.53, "C6–C7": 1.53, "C6–C11": 1.54, "Ta1–N15": 2.01, "C6–N15": 1.47, "Ta1–N16": 2.17}, "bader_charge_e": -0.38, "bader_charges_e": {"Ta1": 1.18, "C2": 0.01, "C6": 0.37, "C7": 0.03, "C11": -0.04, "N15": -1.32, "N16": -1.29}, "work_function_eV": {"clean": 4.28, "with_it": 3.28}, "d_band_centre_of_the_bonded_atoms_when_clean_eV": 0.9, "largest_move_of_a_slab_atom_Å": 0.24, "wavenumbers_cm-1": "46 57 70 93 112 156 163 180 203 240 255 286 309 344 362 389 474 477 489 580 646 653 736 761 889 892 927 961 1001 1010 1170 1197 1199 1320 1342 1365 1415 1418 1429 1438 1446 1456 1482 2824 2899 2925 2930 2983 2991 3003 3011 3017 3312 3427", "poses_and_their_eV_above_it_on_the_structures_mesh": [["Ta to 1 N and 4 Ta; N to 1 Ta (×2)", 0.0], ["Ta to 2 N and 4 Ta; N to 1 Ta", 0.35], ["Ta to 2 N and 4 Ta; N to 1 Ta (×2)", 0.41]], "structure_Å": "Ta1 0.00 0.00 1.19; C2 -2.23 3.13 2.59; H3 -2.04 4.07 2.06; H4 -2.96 2.55 2.02; H5 -2.65 3.37 3.58; C6 -0.92 2.35 2.75; C7 0.12 3.20 3.48; H8 1.06 2.64 3.62; H9 0.36 4.10 2.88; H10 -0.25 3.52 4.46; C11 -1.19 1.05 3.54; H12 -1.92 0.41 3.00; H13 -0.24 0.48 3.70; H14 -1.60 1.24 4.54; N15 -0.36 1.96 1.44; N16 -0.71 -2.02 1.59; H17 -1.69 -2.20 1.80; H18 -0.13 -2.57 2.24; Ta(s) 1.18 0.24 -1.29; Ta(s) -2.21 0.17 -0.79; Ta(s) -0.04 2.71 -0.40; Ta(s) -0.14 -2.40 -0.50; N(s) 1.51 -1.27 0.18"}, "run_times": ["a search for a fragment's poses with the learned potential PET-MAD (114 atoms): 876 s on 16 vCPUs (AMD EPYC).", "relaxations with a learned potential, and not DFT (114 atoms): 44 s on one shared H100.", "rev-vdW-DF2 relaxation of a slab, 6 runs (96 to 114 atoms): 72 to 734 s each on 16 vCPUs (AMD EPYC, Intel Xeon).", "rev-vdW-DF2 single point on a slab, with a search for lower electronic states, 3 runs (96 to 114 atoms): 88 to 934 s each on 16 vCPUs (AMD EPYC, Intel Xeon).", "r²SCAN+rVV10 single point on a slab, with a search for lower electronic states, 2 runs (96 to 114 atoms): 280 to 484 s each on 16 vCPUs (AMD EPYC, Intel Xeon).", "optB88-vdW single point on a slab, with a search for lower electronic states, 2 runs (96 to 114 atoms): 127 to 158 s each on 16 vCPUs (AMD EPYC, Intel Xeon).", "RPBE single point on a slab, with a search for lower electronic states, 2 runs (96 to 114 atoms): 103 to 136 s each on 16 vCPUs (AMD EPYC, Intel Xeon).", "rev-vdW-DF2 force constants of an adsorbate by finite differences in the DFT code, 3 runs (114 atoms): 985 to 2,413 s each on 16 vCPUs (AMD EPYC, Intel Xeon)."]}